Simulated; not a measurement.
{"material": "amorphous Si₅₄Y₂₉Ca₁₇ oxide", "family": "silicate glasses and oxynitrides", "design": {"base": "Si", "second": "Ca", "second_percent": 17, "third": "Y", "third_percent": 29, "fourth": null, "fourth_percent": 0, "nitrogen": 0}, "nominal_atomic_percent": {"Ca": 6.33, "O": 62.76, "Si": 20.11, "Y": 10.8}, "method": "One cell of this glass, which learned potentials quenched from the melt and DFT then relaxed. One cell's values scatter about the glass's. Springs kept the hot anions from pairing. So fast a quench leaves more disorder than a real glass has, and the composition may really crystallise or unmix. VASP then calculated the cells in r²SCAN+rVV10 at one k-point, without spin. A cell counts as relaxed if no force is over 0.15 eV/Å. A learned potential proposes how the ions follow a strain or a field, and directions in which it slides are pinned. That can leave one cell's modulus a fifth too high. The moduli are Voigt's averages, an upper bound. Neighbours are counted within 1.32 times the cation's usual distance to its three nearest anions, and their means are over the cations. The mean bond length averages each kind of bond's median. The formation energy is from the elements' crystals and molecules, whose runs had their own cutoff and k-meshes, with no correction. The electrons' responses are plain r²SCAN's. The spectrum is of independent electrons on a finer mesh, with the empty bands raised by HSE06's shift. Tauc's line is fitted where α is 30,000 to 200,000 per cm, and no gap is given where it ends well below the cells' lowest transitions. The index is at 633 nm, from ε∞ in a finite field, with that spectrum's dispersion.", "check_against_measurements": {"summary": "Against measurements on dense films and bulk glasses of oxides and oxynitrides, this method's mean error, and its root-mean-square error in a change, were: density 1% low and 5% (45 cases); Young's modulus 18% low and 21% (29 cases); index 1% high and 3% (34 cases); dielectric constant κ 3% low and 37% (76 cases); Tauc gap 13% low and 23% (31 cases, and 1 with no value). Over amorphous materials of all sorts, they were 1% high and 2% for 50 bond lengths, and 1% high and 13% for 53 coordination numbers. No formation energy or thermal conductivity was compared.", "properties": {"density": {"bar": "met", "least_change_taken_as_resolved": "12%"}, "Young's modulus": {"bar": "missed, with an error in a change of 21% (23% among films), against a bar of 11% and 64% for predicting no change", "least_change_taken_as_resolved": "26%"}, "refractive index": {"bar": "missed, with an error in a change of 4.1% among films, against a bar of 3.5% and 19% for predicting no change", "least_change_taken_as_resolved": "7%"}, "dielectric constant κ": {"bar": "missed, with an error in a change of 37% (45% among films), against a bar of 15% and 90% for predicting no change", "least_change_taken_as_resolved": "57%"}, "Tauc gap": {"bar": "missed, with an error in a change of 23%, against a bar of 9% and 39% for predicting no change", "least_change_taken_as_resolved": "26%"}, "mean bond length": {"bar": "missed, with an error in a change of 2.7% among films, against a bar of 2% and 22% for predicting no change", "least_change_taken_as_resolved": "4%"}, "mean coordination number": {"bar": "missed, with an error in a change of 13% (15% among films), against a bar of 10% and 69% for predicting no change", "least_change_taken_as_resolved": "17%"}}}, "atoms_in_the_cell": {"Ca": 7, "O": 62, "Si": 20, "Y": 10}, "density_g_per_cm3": 3.3, "youngs_modulus_gpa": 74.477, "mean_coordination": 5.108, "mean_bond_length_angstrom": 2.035, "formation_energy_ev_per_atom": -3.293, "bulk_modulus_gpa": 57.931, "shear_modulus_gpa": 28.963, "failures": [], "structure_from_the_learned_potential": {"cubic_cell_side_angstrom": 11.151, "positions_angstrom": {"Ca": [[2.512, 10.5, 0.983], [5.574, 10.608, 3.092], [4.759, 8.481, 9.004], [2.738, 0.468, 7.1], [11.001, 8.553, 7.817], [5.086, 4.758, 3.359], [5.695, 1.75, 8.732]], "O": [[8.05, 5.818, 0.412], [10.207, 1.832, 4.247], [6.77, 10.139, 1.254], [9.332, 8.704, 5.79], [8.738, 8.718, 8.256], [1.128, 0.642, 2.939], [5.78, 1.849, 0.926], [6.295, 1.232, 6.42], [10.041, 2.652, 10.26], [3.919, 7.926, 6.997], [2.178, 8.212, 1.774], [7.086, 6.125, 2.825], [3.455, 6.165, 2.697], [9.645, 6.557, 7.842], [2.956, 5.105, 7.685], [7.394, 3.093, 10.409], [7.554, 0.566, 3.544], [3.712, 6.965, 0.164], [5.448, 5.274, 0.898], [9.627, 10.597, 11.068], [8.788, 8.78, 3.075], [8.496, 1.755, 1.36], [0.987, 9.506, 10.697], [0.334, 3.117, 1.288], [9.938, 7.495, 0.027], [10.563, 10.319, 4.221], [4.849, 10.727, 7.728], [3.404, 2.155, 8.666], [8.902, 4.379, 8.724], [7.408, 10.229, 6.936], [2.773, 8.174, 4.742], [10.822, 7.584, 3.883], [4.288, 5.577, 5.349], [9.602, 4.491, 2.734], [2.478, 3.635, 5.606], [4.769, 8.396, 2.59], [0.334, 4.697, 7.56], [9.497, 4.258, 6.119], [0.707, 0.896, 10.949], [6.865, 8.925, 10.051], [6.867, 7.683, 6.406], [1.411, 6.9, 6.509], [10.735, 10.706, 8.779], [5.696, 6.377, 9.626], [4.496, 9.903, 10.904], [6.611, 0.29, 10.117], [0.413, 5.83, 1.738], [1.742, 9.51, 6.933], [0.935, 4.154, 3.645], [1.102, 1.146, 5.471], [8.325, 1.739, 8.421], [1.286, 6.749, 9.095], [3.837, 0.698, 2.265], [4.098, 1.401, 5.165], [1.417, 3.32, 10.073], [3.844, 4.414, 10.215], [6.184, 3.068, 4.471], [4.884, 3.413, 6.738], [3.342, 2.007, 0.065], [3.863, 3.223, 2.363], [7.112, 3.741, 1.862], [5.439, 9.928, 5.223]], "Si": [[4.253, 2.003, 1.398], [11.14, 4.332, 2.31], [6.102, 10.11, 10.939], [8.704, 2.919, 9.402], [0.326, 2.49, 10.947], [9.881, 8.837, 4.265], [4.687, 5.744, 10.685], [6.963, 5.329, 1.449], [0.152, 0.611, 4.216], [7.239, 2.508, 0.767], [11.082, 10.685, 10.351], [5.906, 10.761, 6.509], [5.371, 2.301, 5.609], [1.52, 5.843, 7.805], [3.017, 3.015, 9.951], [9.792, 5.025, 7.497], [3.673, 7.513, 1.812], [2.49, 8.237, 6.332], [8.025, 8.687, 6.787], [3.665, 4.467, 6.35]], "Y": [[0.22, 3.301, 5.6], [9.331, 6.772, 2.081], [1.617, 6.586, 3.732], [8.654, 10.758, 1.969], [2.608, 2.084, 3.76], [0.935, 7.345, 0.028], [8.205, 2.576, 3.619], [8.181, 7.048, 9.73], [5.064, 7.725, 5.045], [8.431, 10.76, 9.094]]}}, "structure_relaxed_by_dft": {"cubic_cell_side_angstrom": 11.107, "positions_angstrom": {"Ca": [[2.488, 10.459, 0.985], [5.548, 10.582, 3.079], [4.732, 8.451, 8.975], [2.728, 0.453, 7.063], [10.966, 8.527, 7.826], [5.055, 4.741, 3.329], [5.652, 1.749, 8.702]], "O": [[8.023, 5.783, 0.412], [10.179, 1.813, 4.229], [6.759, 10.103, 1.264], [9.329, 8.679, 5.785], [8.709, 8.688, 8.248], [1.13, 0.625, 2.897], [5.77, 1.822, 0.961], [6.288, 1.232, 6.398], [9.992, 2.665, 10.204], [3.919, 7.883, 6.97], [2.179, 8.211, 1.749], [7.046, 6.118, 2.831], [3.432, 6.143, 2.663], [9.583, 6.547, 7.754], [2.937, 5.088, 7.678], [7.349, 3.102, 10.391], [7.518, 0.579, 3.55], [3.699, 6.944, 0.138], [5.425, 5.255, 0.89], [9.593, 10.568, 11.036], [8.745, 8.716, 3.074], [8.49, 1.753, 1.368], [0.984, 9.469, 10.627], [0.336, 3.089, 1.293], [9.903, 7.466, 0.033], [10.512, 10.265, 4.16], [4.837, 10.688, 7.705], [3.34, 2.157, 8.583], [8.832, 4.384, 8.675], [7.391, 10.182, 6.909], [2.773, 8.162, 4.711], [10.803, 7.529, 3.88], [4.215, 5.546, 5.309], [9.564, 4.455, 2.744], [2.461, 3.58, 5.626], [4.775, 8.356, 2.576], [0.308, 4.684, 7.529], [9.437, 4.215, 6.061], [0.717, 0.907, 10.886], [6.828, 8.89, 10.013], [6.863, 7.633, 6.368], [1.414, 6.86, 6.454], [10.682, 10.7, 8.727], [5.697, 6.348, 9.571], [4.468, 9.86, 10.877], [6.572, 0.3, 10.09], [0.426, 5.796, 1.756], [1.741, 9.467, 6.925], [0.945, 4.102, 3.654], [1.11, 1.098, 5.441], [8.247, 1.743, 8.392], [1.265, 6.751, 9.046], [3.807, 0.698, 2.252], [4.096, 1.4, 5.141], [1.403, 3.345, 10.034], [3.843, 4.395, 10.148], [6.16, 3.091, 4.462], [4.881, 3.413, 6.736], [3.356, 1.996, 0.022], [3.829, 3.22, 2.333], [7.077, 3.733, 1.883], [5.423, 9.883, 5.197]], "Si": [[4.233, 1.993, 1.378], [11.105, 4.3, 2.32], [6.075, 10.071, 10.911], [8.641, 2.928, 9.366], [0.316, 2.494, 10.898], [9.853, 8.776, 4.252], [4.675, 5.722, 10.627], [6.934, 5.315, 1.454], [0.159, 0.588, 4.18], [7.22, 2.498, 0.79], [11.04, 10.657, 10.3], [5.893, 10.719, 6.482], [5.363, 2.305, 5.596], [1.497, 5.825, 7.77], [2.994, 3.013, 9.883], [9.719, 5.008, 7.432], [3.663, 7.498, 1.79], [2.492, 8.204, 6.304], [8.015, 8.641, 6.77], [3.64, 4.44, 6.346]], "Y": [[0.227, 3.247, 5.614], [9.304, 6.732, 2.076], [1.636, 6.515, 3.771], [8.646, 10.72, 1.995], [2.593, 2.073, 3.737], [0.941, 7.312, 0.04], [8.186, 2.591, 3.651], [8.131, 7.008, 9.685], [5.07, 7.689, 5.008], [8.389, 10.725, 9.064]]}}, "run_times": ["melt and quench on the learned potential PET-MAD-S 1.6 (with VASP's single points, to correct its pressure), 6 runs (97 to 102 atoms): 4,463 to 6,439 s each on 4 vCPUs (AMD EPYC, Intel Xeon).", "r²SCAN+rVV10 relaxation in VASP, 6 runs (97 to 102 atoms): 356 to 1,534 s each on 16 vCPUs (AMD EPYC, Intel Xeon).", "r²SCAN response to a field in VASP, 4 runs (97 to 102 atoms): 1,957 to 4,310 s each on 16 vCPUs (AMD EPYC).", "r²SCAN response to a field in VASP (again, by damped steps, as the Born charges had missed their sum rule) (97 atoms): 3,034 s on 16 vCPUs (AMD EPYC).", "r²SCAN+rVV10 force constants in VASP, 4 runs (97 to 102 atoms): 486 to 1,407 s each on 16 vCPUs (AMD EPYC, Intel Xeon).", "r²SCAN+rVV10 elastic constants in VASP, 6 runs (97 to 102 atoms): 770 to 2,936 s each on 16 vCPUs (AMD EPYC, Intel Xeon).", "HSE06 levels in VASP, 4 runs (97 to 102 atoms): 208 to 287 s each on 16 vCPUs (AMD EPYC).", "r²SCAN optical spectrum in VASP, 4 runs (97 to 102 atoms): 745 to 921 s each on 16 vCPUs (AMD EPYC)."]}